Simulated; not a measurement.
{"formula": "LiIn3F6", "space_group": "Fm-3m", "property": "orbital make-up of the electronic states", "method": {"name": "r²SCAN, with Löwdin's projections of the states", "program": "our DFT code", "known_error": "In our tests on 61 crystals, our DFT code and VASP agreed within 0.05 eV on a centre and 1 point on a share nine times in ten, but another choice of orbitals often changes a share by 10 to 60% of itself, and typically moves a centre by 0.1 eV, or by 0.3 for an early metal's d and 0.7 for a metal's p."}, "notes": ["Our DFT code projects the states on free atoms' orbitals, made orthogonal by Löwdin's method, and our own script averages over energy, so counts and shares are approximate.", "A shell's centre is the mean energy of the middle 80% of its filled states, over all its element's atoms, and its marks are the means around their 10% and 90% points. Its count includes its share of the bonds, so a formally empty shell has one too.", "What a shell has below the lowest energy that is counted, as in the 2s bands of N, O and F, is left out, so its count can be short.", "Energies are from the valence-band top, and states are counted down to −12 eV, or −17 for In 5s. A shell may have gaps between its marks, so its centre is a mean and needn't be a level. Weight in a distant band can pull a mark far out, and the centre too.", "The shares of the highest filled and the lowest empty state are means over any states that are degenerate with them. Those within 0.3 eV can differ, since a flatter band nearby can outweigh that state.", "The rest of the states lies in shells that aren't named, such as most elements' outer s, or in no orbital, as between the atoms. Most metals' empty p shells aren't projected on, so their neighbours' counts and shares take in part of that weight.", "These states are calculated without spin–orbit coupling, which would split In 5p.", "The remaining notes are on the crystal's structure and ground state.", "The gap of a halide in r²SCAN is typically 25 to 35% too narrow, by our tests."], "structure": {"cell": {"a": 8.375}, "sites": [["Li", "4a", 0, 0, 0], ["In", "4b", 0.5, 0.5, 0.5], ["In", "8c", 0.25, 0.25, 0.25], ["F", "24e", 0.2504, 0, 0]], "relaxed_in": "r²SCAN", "starting_structure": "a calculated one from the Alexandria database"}, "values": {"filled_shells": {"In 5s": {"electrons_per_atom": 1.3, "centre_eV": -1.83, "lower_mark_eV": -6.0, "upper_mark_eV": -0.2}, "In 5p": {"electrons_per_atom": 0.5, "centre_eV": -4.61, "lower_mark_eV": -5.4, "upper_mark_eV": -2.1}, "F 2p": {"electrons_per_atom": 5.6, "centre_eV": -4.0, "lower_mark_eV": -5.5, "upper_mark_eV": -3.1}}, "shares_within_0.3_eV_of_the_valence_band_top_percent": {"In 5s": 69, "F 2p": 27, "In 5p": 2, "the rest": 1}, "shares_within_0.3_eV_of_the_conduction_band_bottom_percent": {"In 5p": 64, "F 2p": 14, "In 5s": 11, "the rest": 11}, "shares_of_the_highest_filled_state_percent": {"In 5s": 75, "F 2p": 24}, "shares_of_the_lowest_empty_state_percent": {"In 5p": 68, "F 2p": 12, "In 5s": 9, "the rest": 12}}, "ground_state": {"method": "r²SCAN", "program": "our DFT code", "energy_above_hull_meV_per_atom": 74, "magnetic_order": "none"}, "run_times": {"this_property": ["Our DFT code, r²SCAN single point with density of states (10 atoms, 5×5×5 k-mesh, 12×12×12 k-mesh for the density of states): 6 s on 16 vCPUs (Intel Xeon)."]}}